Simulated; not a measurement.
{"formula": "ReI3", "space_group": "P2_1/m", "property": "effective masses", "method": {"name": "r²SCAN+rVV10 without spin–orbit coupling or phonons, as the bare bands' conductivity masses, averaged over each edge's carriers at 300 K", "program": "The DFT code and BoltzTraP2 26.3.1"}, "notes": ["A carrier's mass is the harmonic mean over directions.", "The distance to the next band is the least at one k-point, among the states within 0.1 eV of the edge.", "A density-of-states mass gives the effective density of states at 300 K, and can lie under the conductivity mass where a band isn't parabolic.", "Spin–orbit coupling on its heavy atoms can change the masses markedly.", "Coordinates of k are in the reciprocal axes of the conventional cell."], "caution": "Some of these results are doubtful; see the notes after them.", "values": {"electron_mass_mₑ": 8.0, "electron_masses_by_direction_mₑ": {"along b": 5.7, "at 9° from a": 6.1, "at 9° from the normal to the ab plane": 28}, "electron_density_of_states_mass_mₑ": 7.9, "effective_density_of_conduction_states_at_300_K_per_cm3": 5.6e+20, "conduction_bottom_at": "zone-boundary point k = (0, 0, 0.5)", "distance_to_the_next_conduction_band_eV": 0.0, "hole_mass_mₑ": 4.1, "hole_masses_by_direction_mₑ": {"at 4° from a": 2.9, "at 4° from the normal to the ab plane": 4.8, "along b": 5.4}, "hole_density_of_states_mass_mₑ": 3.6, "effective_density_of_valence_states_at_300_K_per_cm3": 1.7e+20, "valence_top_at": "Γ", "distance_to_the_next_valence_band_eV": 0.0}, "structure": {"cell": {"a": 8.826, "b": 11.366, "c": 9.31, "beta": 109.68}, "sites": [["Re", "2e", 0.1743, 0.25, 0.364], ["Re", "4f", 0.1697, 0.1411, 0.1385], ["I", "2e", 0.1546, 0.25, 0.8694], ["I", "2e", 0.4613, 0.25, 0.5634], ["I", "2e", 0.8909, 0.25, 0.3932], ["I", "4f", 0.1535, 0.5907, 0.9832], ["I", "4f", 0.1719, 0.0082, 0.3868], ["I", "4f", 0.4758, 0.0899, 0.1947]], "relaxed_in": "r²SCAN+rVV10", "starting_structure": "a calculated one from the Materials Project"}, "ground_state": {"method": "r²SCAN+rVV10", "program": "dft", "energy_above_hull_meV_per_atom": 0, "magnetic_order": "none"}, "notes_on_the_results": {"notes": ["The remaining notes are on the crystal's structure and ground state.", "At its size, the gap in r²SCAN+rVV10 is typically 20 to 40% too narrow, by our tests, and can be under half the real one."], "on_the_method": {"known_error": "We have no test on bands as narrow as its electrons' and holes', whose masses depend strongly on the functional, and whose real carriers often hop as small polarons."}}, "run_times": {"this_property": ["r²SCAN+rVV10 single point with band energies, 6 runs (24 atoms, 36 k-points): from 17 s (bands at 1 k-point) to 2.9 min (bands at 320 k-points) on 16 vCPUs (AMD EPYC), summing to 9.0 min.", "BoltzTraP2, band interpolation and Boltzmann transport (24 atoms, 9 bands, 413 irreducible k-points): 3 s on 4 vCPUs (AMD EPYC).", "Together these used 2.4 vCPU-hours."]}}